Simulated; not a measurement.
{"formula": "BaNb(PO4)2", "space_group": "C2/m", "property": "magnetic ordering temperature, exchange couplings and magnons", "method": {"name": "r²SCAN fit to collinear orders' energies, with a classical Monte Carlo", "program": "The DFT code and UppASD 6.0.2", "known_error": "On insulators in our tests, it came within a quarter of the measured ordering temperature for 8 of 17, and was mostly too high."}, "notes": ["The couplings are from the energies of collinear orders, with the relaxed crystal held. 10 runs were made, in cells of up to 24 atoms. The k-meshes have 54 to 60 points.", "The Curie–Weiss temperature is much rougher than an ordering temperature, and can have the wrong sign where couplings compete.", "A coupling's neighbours are the number of such pairs that an atom of its first site has, on average.", "With the same couplings, quantum spins S would have mean-field and Curie–Weiss temperatures (S + 1)/S times as large as these classical ones.", "The remaining notes are on the crystal's structure and ground state.", "r²SCAN can choose the wrong magnetic order, or give one to a crystal that really has none."], "caution": "Some of these results are doubtful; see the notes after them.", "structure": {"cell": {"a": 8.402, "b": 5.304, "c": 7.913, "beta": 95.05}, "sites": [["Ba", "2a", 0, 0, 0], ["Nb", "2c", 0, 0, 0.5], ["P", "4i", 0.3668, 0, 0.7167], ["O", "4i", 0.2285, 0, 0.5732], ["O", "4i", 0.3106, 0, 0.8927], ["O", "8j", 0.0331, 0.2607, 0.3081]], "relaxed_in": "r²SCAN", "starting_structure": "a calculated one, made by putting other elements into a structure from the Materials Project or the Crystallography Open Database and relaxing it with the learned potential PET-OMat"}, "values": {"neel_temperature_K": 4.6, "mean_field_temperature_K": 43, "curie_weiss_temperature_K": -42, "model_keeps_the_order": true, "magnon_bandwidth_meV": 22, "fastest_magnon_speed_km_per_s": 18, "mean_spins_with_what_they_induce_μB": {"Nb": 1.0}, "chief_couplings": [{"pair": "Nb–Nb", "distance_Å": 4.97, "neighbours": 4, "spins": "half opposed", "J_meV": 0.06}, {"pair": "Nb–Nb", "distance_Å": 5.3, "neighbours": 2, "spins": "opposed", "J_meV": -5.46}, {"pair": "Nb–Nb", "distance_Å": 7.91, "neighbours": 2, "spins": "opposed", "J_meV": -0.06}, {"pair": "Nb–Nb", "distance_Å": 9.02, "neighbours": 4, "spins": "half opposed", "J_meV": 0.0}]}, "ground_state": {"method": "r²SCAN", "program": "dft", "energy_above_hull_meV_per_atom": 13, "magnetic_order": "antiferromagnetic"}, "notes_on_the_results": {"notes": ["They are fitted to E = −Σ J e·e over pairs of unit vectors, so a positive J favours parallel spins. There are 4 couplings, out to 9.0 Å, which take in those of longer bonds. The fit has no separate term for one bond within that reach. The fit misses the energies by 0.00 meV per spin, where those energies span 11 meV per spin.", "All of one atom's couplings add up to: Nb +11.0 meV. In such a sum each counts as positive where it favours this order. In the model, parallel spins lie 11 meV per spin above this order, with the structure held.", "In the model this order is stable against every small turn, so no spiral, canting or other order lies lower.", "In one direction its order has next to no stiffness, since its layers or chains are hardly coupled or since couplings cancel, and a lone layer or chain of such spins never quite orders. So the Monte Carlo's figure is only an estimate: the temperature at which the order spreads across the finite sample that was simulated, or across one of its layers. Whether and where the real crystal orders would depend on its anisotropy and on quantum fluctuations, which are left out.", "The magnons are from linear spin-wave theory without anisotropy. The long waves' speed in the slowest direction couldn't be settled.", "The remaining notes are on the crystal's structure and ground state.", "Without a U, the gap in r²SCAN of a compound with moments on an open d shell can be several times too narrow."]}, "run_times": {"this_property": ["r²SCAN single point, 10 runs (24 atoms, spin-polarised): from 11 s to 24 s (both of those: 60 k-points) on 16 vCPUs (AMD EPYC), summing to 2.6 min.", "UppASD, classical Heisenberg Monte Carlo temperature scan with the model's ground state and spin waves (2 spins and 12 couplings per cell, supercells of some thousands of spins): 15 s on 16 vCPUs (Intel Xeon).", "Together these used 45 vCPU-minutes."]}}